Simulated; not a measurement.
{"formula": "Na4FeSbO6", "space_group": "C2", "property": "band gap", "method": {"name": "HSE06, without phonons or spin–orbit coupling, but for the values that name the coupling", "program": "dft", "known_error": "In our tests on 44 magnetic insulators of 3d metals, HSE06 missed the measured gap, mostly an edge of absorption, by 0.7 eV on average, and was usually too wide."}, "notes": ["Whether the gap is direct is judged in the zone of the magnetic cell, which is twice as large as the crystal's primitive cell and folds its bands.", "Excitations within a partly filled d shell can absorb light far below this gap.", "That is with the moments along c, and is only an estimate, since a magnet's band edges may be other states in the two methods.", "The remaining notes are on the crystal's structure and ground state.", "r²SCAN+U can choose the wrong magnetic order, or give one to a crystal that really has none."], "values": {"band_gap_eV": 3.72, "gap_type": "indirect", "least_direct_gap_eV": 3.79, "band_gap_with_spin_orbit_eV": 3.72, "sizes_of_the_largest_moments_within_atomic_spheres_μB": {"Fe": 4.07, "O": 0.1}}, "structure": {"cell": {"a": 5.424, "b": 9.38, "c": 5.696, "beta": 108.94}, "sites": [["Na", "2a", 0, 0, 0], ["Na", "2a", 0, 0.3158, 0], ["Na", "2a", 0, 0.6643, 0], ["Na", "2b", 0, 0.1589, 0.5], ["Fe", "2b", 0, 0.8269, 0.5], ["Sb", "2b", 0, 0.4918, 0.5], ["O", "4c", 0.199, 0.6548, 0.7086], ["O", "4c", 0.2496, 0.8469, 0.2914], ["O", "4c", 0.2369, 0.475, 0.293]], "relaxed_in": "r²SCAN+U (U = 2.5 eV on Fe)", "starting_structure": "a guess, made by putting other elements into another crystal's structure, and relaxing or resizing it with learned potentials"}, "ground_state": {"method": "r²SCAN+U", "program": "dft", "energy_above_hull_meV_per_atom": 0, "band_gap_eV": 2.71, "band_gap_with_spin_orbit_eV": 2.71, "magnetic_order": "antiferromagnetic"}, "notes_on_the_results": {"notes": ["Spin–orbit coupling doesn't change the gap in r²SCAN+U on this structure, and so is taken not to change HSE06's."]}, "run_times": {"this_property": ["HSE06 single point with band energies (24 atoms, 32 k-points, bands at 6 k-points, spin-polarised): 49 s on 16 vCPUs (AMD EPYC)."]}}